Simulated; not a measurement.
{"material": "amorphous Al₀.₆Ta₀.₄O₁.₉ on Si", "family": "amorphous insulators on silicon, germanium and other cubic channels", "design": {"channel": "Si", "host": "Al", "guest": "Ta", "share": 0.4, "nitrogen": 0}, "what": "band alignment of amorphous Al₀.₆Ta₀.₄O₁.₉ and Si(001), as the mean of 10 stacks", "method": "A stack is periodic, with two abrupt interfaces on Si(001), and has no native oxide, interlayer, hydrogen or fixed charge. The insulator has just enough extra anions to take the electrons of the faces' cut bonds. The insulator was melted and quenched between the faces by the learned potential PET-MAD, with every mass set to 25 u, under restraints that keep the channel whole, its back bonds free of anions, the anions apart and the film unpolarised. Then r²SCAN relaxed it for up to about eight steps at one k-point, with the channel's inner planes held, and lined up the two sides by the potentials at their atoms. The insulator's edges are medians over 6 cells of the glass alone, which PET-MAD quenched and r²SCAN relaxed. They are from PBE0 with 1/ε∞ of exact exchange, in one snapshot of PET-MAD's zero-point and 300 K vibrations. The channel's edges are HSE06's at r²SCAN's lattice, with the valence edge raised as spin–orbit coupling raises r²SCAN's. The code is our DFT code, but for the channel's lattice and spin–orbit shift and the glass's ε∞, which are VASP's. The optical permittivity is from r²SCAN in VASP.", "check_against_measurements": {"summary": "This method failed its check, against internal photoemission from one group on 12 channels and photoemission from seven groups on silicon. Between channels, a change in the insulator's conduction edge over the channel's valence edge was 0.68 eV off (root mean square), where 0.5 was allowed and predicting no change gives 0.70. A change of insulator was 0.69 eV off for electrons, against 0.64, and 0.87 for holes, against 0.92. Without silica, both were about twice as far off as predicting no change. Against internal photoemission, the conduction edges of insulators other than silica lay 0.5 eV too low on silicon, on average, and 0.5 eV too high on germanium. Barriers for holes were 0.7 eV too high on average, and Al₂O₃'s and HfO₂'s on silicon 0.9 to 2.3 eV too high. Nine of the alloy channels weren't compared, SiGe among them. The channel's gap, which the barrier for electrons subtracts, is unchecked, as are the density, the permittivity and the bonds.", "properties": {}}, "caveats": ["The potential feels no long-range field, and it sets where the ions near the interface end up, and so the interface's dipole. Melting eight pairs again in r²SCAN moved their mean barriers by up to 0.7 eV, and the standard errors leave that out.", "A stack has a gap if r²SCAN gives it over 0.3 eV at its one k-point. The others are averaged in, and the mean is unsound if they are the majority.", "By our own rule, a cell is partly crystallised if its cations' strongest Bragg peak is over half a perfect crystal's. Glassy ones have 0.15 to 0.4 of it, and some lie between.", "The hybrid's gaps of these glasses can miss those of real films by about 2 eV either way. Silica's is 9.9 eV against a measured 8.9 (Afanas'ev and Stesmans, 2000)."], "why_null": "On silicon, melts by this potential put the conduction edges of Al₂O₃, AlN and ZrO₂ 0.9 to 1.7 eV below those from internal photoemission, so such melts' barriers are left null where the cations are mostly Al or mostly Zr.", "against_photoemission": "This very pair wasn't compared. In the check's Al₂O₃ on Si, the insulator's conduction edge over the channel's valence edge is 1.37 eV below the median of 4 series of measurements (whose values span 0.6 eV), and the barrier for holes is 1.87 eV above the median of 6 series of measurements (whose values span 1.0 eV). This design may miss by another amount.", "percent_of_stacks_with_a_gap": 70.0, "channel_gap_ev": 1.117, "values": {"electron_barrier_ev": null, "hole_barrier_ev": null, "insulator_gap_ev": 6.488, "density_g_cm3": 4.99, "optical_permittivity": 3.123}, "standard_errors_of_sampling": {"electron_barrier_ev": null, "hole_barrier_ev": null, "insulator_gap_ev": 0.125, "density_g_cm3": 0.062, "optical_permittivity": 0.029}, "standard_deviation_between_stacks_ev": 0.37, "with_the_glass_edges_from": {"r2scan": {"electron_barrier_ev": null, "hole_barrier_ev": null}, "hse06": {"electron_barrier_ev": null, "hole_barrier_ev": null}, "dielectric_dependent_pbe0_at_rest": {"electron_barrier_ev": null, "hole_barrier_ev": null}}, "partly_crystallised_but_counted_with_the_rest": {"stacks": "0 of 10", "cells_of_the_glass": "0 of 6"}, "definitions": "The barrier for holes is the channel's valence edge less the insulator's, and that for electrons is the insulator's conduction edge less the channel's. By our own rule, the glass's valence edge passes over one filled level for every 20 anions, which in oxides usually puts it 0.2 to 0.7 eV under the highest, and with nitrogen can put it further. Its conduction edge passes over up to as many empty levels that are spread over fewer than ten atoms.", "run_times": ["r²SCAN and HSE06 on the channel's crystal in our DFT code (8 atoms): 26 s on 16 vCPUs (Intel Xeon).", "melt, quench and vibrations of the glass with PET-MAD, 6 runs (110 atoms): 2,132 to 2,252 s each on 4 vCPUs (AMD EPYC).", "r²SCAN relaxation of the glass in our DFT code, 6 runs (110 atoms): 205 to 323 s each on 16 vCPUs (AMD EPYC, Intel Xeon).", "levels of the glass in our DFT code, once with HSE06 and twice with dielectric-dependent PBE0, 6 runs (110 atoms): 183 to 778 s each on 16 vCPUs (AMD EPYC, Intel Xeon).", "melt and quench of the insulator on the channel with PET-MAD, 10 runs (220 atoms): 683 to 1,716 s each on 16 vCPUs (AMD EPYC, Intel Xeon).", "r²SCAN relaxation of the stack in our DFT code, 10 runs (220 atoms): 88 to 521 s each on 16 vCPUs (AMD EPYC, Intel Xeon)."]}